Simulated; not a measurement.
{"material": "amorphous Si₀.₈B₀.₂O₁.₉ on Si", "family": "amorphous insulators on silicon, germanium and other cubic channels", "design": {"channel": "Si", "host": "Si", "guest": "B", "share": 0.2, "nitrogen": 0}, "what": "one cell of amorphous Si₀.₈B₀.₂O₁.₉", "formula": "B8O76Si32", "method": "Quenched from the melt with the learned potential PET-MAD, which also gave the vibrations, and relaxed with its cell in r²SCAN (our DFT code). The gap with vibrations is from one snapshot, so its difference from the gap at rest is noisy. A gap is at Γ. It passes over one filled level for every 20 anions, and up to as many empty ones that are spread over fewer than ten atoms. The optical permittivity is from r²SCAN in VASP.", "check_against_measurements": {"summary": "This method failed its check, against internal photoemission from one group on 12 channels and photoemission from seven groups on silicon. Between channels, a change in the insulator's conduction edge over the channel's valence edge was 0.68 eV off (root mean square), where 0.5 was allowed and predicting no change gives 0.70. A change of insulator was 0.69 eV off for electrons, against 0.64, and 0.87 for holes, against 0.92. Without silica, both were about twice as far off as predicting no change. Against internal photoemission, the conduction edges of insulators other than silica lay 0.5 eV too low on silicon, on average, and 0.5 eV too high on germanium. Barriers for holes were 0.7 eV too high on average, and Al₂O₃'s and HfO₂'s on silicon 0.9 to 2.3 eV too high. Nine of the alloy channels weren't compared, SiGe among them. The channel's gap, which the barrier for electrons subtracts, is unchecked, as are the density, the permittivity and the bonds.", "properties": {}}, "caveats": ["By our own rule, a cell is partly crystallised if its cations' strongest Bragg peak is over half a perfect crystal's. Glassy ones have 0.15 to 0.4 of it, and some lie between.", "The hybrid's gaps of these glasses can miss those of real films by about 2 eV either way. Silica's is 9.9 eV against a measured 8.9 (Afanas'ev and Stesmans, 2000)."], "quench_ps": 13.8, "partly_crystallised": false, "density_g_cm3": 2.115, "optical_permittivity_zz": 2.12, "gap_ev": {"r2scan": 6.492, "hse06": 7.6, "dielectric_dependent_pbe0": 10.692, "dielectric_dependent_pbe0_with_vibrations": 10.167}, "cations": {"B": {"anions_around": 3.0, "median_bond_angstrom": 1.369}, "Si": {"anions_around": 4.0, "median_bond_angstrom": 1.623}}, "largest_force_left_ev_angstrom": 0.022, "structure_from_learned_potential": {"lattice_angstrom": [[11.98, 0.0, 0.0], [0.0, 11.98, 0.0], [0.0, 0.0, 11.98]], "sites_fractional": [["O", 0.8672, 0.0004, 0.8749], ["B", 0.2093, 0.0342, 0.7422], ["O", 0.4387, 0.9297, 0.5844], ["O", 0.7605, 0.1856, 0.8331], ["Si", 0.8947, 0.4734, 0.8773], ["O", 0.9421, 0.1497, 0.0433], ["Si", 0.859, 0.5598, 0.5018], ["O", 0.7637, 0.5144, 0.5857], ["Si", 0.4618, 0.6828, 0.79], ["O", 0.3443, 0.2328, 0.7486], ["O", 0.3584, 0.7294, 0.508], ["Si", 0.5738, 0.606, 0.9824], ["O", 0.2163, 0.6811, 0.345], ["Si", 0.6118, 0.1471, 0.1376], ["O", 0.0669, 0.9924, 0.9562], ["O", 0.7455, 0.1567, 0.1337], ["Si", 0.344, 0.6677, 0.3874], ["Si", 0.4702, 0.0606, 0.562], ["O", 0.5688, 0.0608, 0.4714], ["Si", 0.1733, 0.785, 0.0305], ["O", 0.2182, 0.3808, 0.7945], ["O", 0.5001, 0.1578, 0.8823], ["O", 0.4414, 0.9454, 0.8998], ["O", 0.0075, 0.5465, 0.8677], ["O", 0.2146, 0.2864, 0.616], ["Si", 0.8862, 0.0819, 0.6182], ["O", 0.5655, 0.7835, 0.4724], ["O", 0.3618, 0.2391, 0.1322], ["Si", 0.9813, 0.7334, 0.1694], ["O", 0.8596, 0.1209, 0.4916], ["O", 0.9153, 0.4603, 0.4293], ["Si", 0.1615, 0.2714, 0.3343], ["O", 0.4345, 0.7272, 0.3038], ["O", 0.9201, 0.3425, 0.8532], ["O", 0.5558, 0.2666, 0.1113], ["O", 0.2972, 0.5088, 0.1814], ["O", 0.8, 0.5721, 0.2137], ["Si", 0.0218, 0.712, 0.6377], ["Si", 0.3286, 0.8795, 0.8685], ["O", 0.1145, 0.7269, 0.9249], ["O", 0.0404, 0.8094, 0.546], ["Si", 0.5525, 0.7855, 0.3369], ["Si", 0.351, 0.4445, 0.2887], ["O", 0.4578, 0.6004, 0.0553], ["B", 0.2576, 0.3026, 0.7205], ["B", 0.1528, 0.0668, 0.9396], ["Si", 0.8099, 0.5904, 0.0792], ["O", 0.2515, 0.8836, 0.98], ["O", 0.6596, 0.7292, 0.2792], ["O", 0.7423, 0.9937, 0.3542], ["O", 0.8086, 0.5154, 0.7797], ["B", 0.0207, 0.444, 0.3902], ["O", 0.914, 0.6776, 0.064], ["O", 0.2688, 0.3528, 0.342], ["Si", 0.8497, 0.265, 0.7683], ["B", 0.7834, 0.4589, 0.6831], ["O", 0.6469, 0.9945, 0.8574], ["O", 0.1285, 0.6575, 0.7067], ["O", 0.3781, 0.5354, 0.3851], ["O", 0.9581, 0.7412, 0.7577], ["B", 0.1232, 0.6173, 0.3251], ["Si", 0.2324, 0.2243, 0.0961], ["O", 0.4593, 0.3804, 0.2378], ["Si", 0.4642, 0.7978, 0.5613], ["Si", 0.9403, 0.0229, 0.9847], ["O", 0.6871, 0.6374, 0.046], ["O", 0.3989, 0.3795, 0.919], ["O", 0.5571, 0.6982, 0.8849], ["O", 0.4421, 0.5478, 0.7761], ["O", 0.0472, 0.34, 0.354], ["O", 0.1748, 0.0976, 0.8311], ["O", 0.5673, 0.0488, 0.0557], ["O", 0.5348, 0.3392, 0.7575], ["Si", 0.6098, 0.0223, 0.3501], ["Si", 0.3229, 0.5861, 0.0728], ["O", 0.1581, 0.2197, 0.2091], ["O", 0.0745, 0.8185, 0.1184], ["O", 0.3531, 0.7508, 0.8345], ["O", 0.1924, 0.069, 0.6346], ["O", 0.579, 0.1214, 0.2655], ["Si", 0.5373, 0.0355, 0.9249], ["O", 0.9767, 0.9814, 0.6132], ["Si", 0.7853, 0.683, 0.293], ["B", 0.9894, 0.9097, 0.5256], ["O", 0.784, 0.3451, 0.681], ["Si", 0.0542, 0.6658, 0.8243], ["O", 0.2609, 0.7031, 0.0924], ["Si", 0.4935, 0.4381, 0.841], ["O", 0.8402, 0.4852, 0.0007], ["O", 0.5906, 0.4844, 0.9224], ["O", 0.911, 0.1037, 0.2741], ["O", 0.2595, 0.5311, 0.9648], ["Si", 0.7589, 0.0506, 0.8121], ["O", 0.8803, 0.7731, 0.2524], ["O", 0.2658, 0.9368, 0.7625], ["Si", 0.4769, 0.2154, 0.7633], ["O", 0.8752, 0.9715, 0.0948], ["O", 0.8026, 0.6513, 0.4217], ["O", 0.5451, 0.9148, 0.3014], ["O", 0.9496, 0.9361, 0.4212], ["Si", 0.866, 0.1002, 0.1469], ["O", 0.9577, 0.6136, 0.574], ["O", 0.9309, 0.1845, 0.6945], ["B", 0.4571, 0.2966, 0.1599], ["O", 0.2099, 0.1113, 0.0269], ["O", 0.5018, 0.7384, 0.6753], ["Si", 0.8664, 0.0384, 0.3843], ["O", 0.2018, 0.3262, 0.0119], ["O", 0.7751, 0.0317, 0.679], ["O", 0.1018, 0.5266, 0.3909], ["Si", 0.2357, 0.1666, 0.551], ["O", 0.5191, 0.1273, 0.6698], ["O", 0.1702, 0.1771, 0.4326], ["Si", 0.2651, 0.403, 0.921], ["O", 0.0505, 0.6404, 0.2404], ["O", 0.3635, 0.1326, 0.5197]]}, "structure_after_r2scan": {"lattice_angstrom": [[12.005, -0.165, -0.051], [-0.165, 12.061, -0.072], [-0.051, -0.072, 11.937]], "sites_fractional": [["O", 0.8655, 0.0059, 0.8781], ["B", 0.2104, 0.026, 0.7396], ["O", 0.4393, 0.9297, 0.5867], ["O", 0.7567, 0.1863, 0.8371], ["Si", 0.8899, 0.4788, 0.8746], ["O", 0.9448, 0.1512, 0.0493], ["Si", 0.868, 0.555, 0.4916], ["O", 0.7763, 0.502, 0.5744], ["Si", 0.4549, 0.6813, 0.7888], ["O", 0.3434, 0.2245, 0.7565], ["O", 0.3533, 0.7348, 0.5004], ["Si", 0.5692, 0.6127, 0.9802], ["O", 0.2163, 0.683, 0.3337], ["Si", 0.6146, 0.1497, 0.1445], ["O", 0.0642, 0.9925, 0.9619], ["O", 0.7484, 0.1576, 0.1393], ["Si", 0.3425, 0.6701, 0.3802], ["Si", 0.4732, 0.0595, 0.5648], ["O", 0.5735, 0.0601, 0.477], ["Si", 0.172, 0.786, 0.0319], ["O", 0.2175, 0.3698, 0.7962], ["O", 0.502, 0.1579, 0.8876], ["O", 0.4412, 0.9446, 0.903], ["O", 0.0056, 0.5491, 0.8659], ["O", 0.2198, 0.2757, 0.6172], ["Si", 0.8851, 0.0833, 0.6247], ["O", 0.5632, 0.7855, 0.4743], ["O", 0.3664, 0.2373, 0.1323], ["Si", 0.9805, 0.7374, 0.1699], ["O", 0.8627, 0.1226, 0.4975], ["O", 0.9235, 0.4607, 0.414], ["Si", 0.1658, 0.2649, 0.3333], ["O", 0.4371, 0.7268, 0.2993], ["O", 0.9135, 0.3479, 0.8579], ["O", 0.5612, 0.2681, 0.1205], ["O", 0.2955, 0.509, 0.178], ["O", 0.7949, 0.579, 0.2085], ["Si", 0.0225, 0.7135, 0.635], ["Si", 0.3282, 0.8772, 0.87], ["O", 0.1082, 0.7317, 0.9252], ["O", 0.0396, 0.8161, 0.5508], ["Si", 0.5538, 0.7876, 0.338], ["Si", 0.3497, 0.4462, 0.2853], ["O", 0.4527, 0.6057, 0.0511], ["B", 0.2589, 0.292, 0.724], ["B", 0.153, 0.0624, 0.9381], ["Si", 0.8036, 0.6011, 0.0747], ["O", 0.251, 0.8839, 0.981], ["O", 0.6627, 0.7351, 0.2841], ["O", 0.7444, 0.9944, 0.3583], ["O", 0.8096, 0.5152, 0.7709], ["B", 0.0283, 0.4383, 0.3788], ["O", 0.9089, 0.6885, 0.0618], ["O", 0.2722, 0.35, 0.3389], ["Si", 0.8456, 0.2662, 0.7724], ["B", 0.7876, 0.4531, 0.6757], ["O", 0.645, 0.9953, 0.8622], ["O", 0.1284, 0.6645, 0.7073], ["O", 0.3738, 0.5392, 0.3823], ["O", 0.954, 0.7364, 0.753], ["B", 0.1243, 0.6155, 0.3129], ["Si", 0.2369, 0.2203, 0.0956], ["O", 0.4591, 0.3869, 0.235], ["Si", 0.46, 0.7992, 0.5601], ["Si", 0.9396, 0.0256, 0.9892], ["O", 0.6823, 0.6493, 0.0442], ["O", 0.3972, 0.3812, 0.9234], ["O", 0.554, 0.7007, 0.8804], ["O", 0.4358, 0.5458, 0.7773], ["O", 0.0522, 0.3308, 0.3553], ["O", 0.1702, 0.0866, 0.827], ["O", 0.5668, 0.0518, 0.0611], ["O", 0.5303, 0.3398, 0.7614], ["Si", 0.613, 0.0233, 0.3546], ["Si", 0.3184, 0.5864, 0.0695], ["O", 0.1622, 0.2112, 0.2079], ["O", 0.0775, 0.8211, 0.1225], ["O", 0.3494, 0.7484, 0.8372], ["O", 0.1967, 0.059, 0.6306], ["O", 0.5839, 0.1227, 0.2725], ["Si", 0.537, 0.0367, 0.9296], ["O", 0.9739, 0.9845, 0.6211], ["Si", 0.7859, 0.686, 0.2934], ["B", 0.9885, 0.9143, 0.532], ["O", 0.7809, 0.3401, 0.6811], ["Si", 0.051, 0.6683, 0.8223], ["O", 0.2567, 0.7014, 0.0895], ["Si", 0.4895, 0.4398, 0.8427], ["O", 0.831, 0.4972, 0.9945], ["O", 0.5875, 0.4908, 0.9229], ["O", 0.9143, 0.1048, 0.2793], ["O", 0.2541, 0.5276, 0.9618], ["Si", 0.7565, 0.0522, 0.8158], ["O", 0.8835, 0.7761, 0.2563], ["O", 0.268, 0.932, 0.7622], ["Si", 0.4764, 0.2138, 0.7689], ["O", 0.8732, 0.9737, 0.0981], ["O", 0.8057, 0.6463, 0.4191], ["O", 0.5465, 0.916, 0.3038], ["O", 0.9504, 0.9402, 0.4266], ["Si", 0.8674, 0.1018, 0.1518], ["O", 0.9681, 0.6129, 0.5626], ["O", 0.929, 0.1864, 0.7031], ["B", 0.4604, 0.2985, 0.162], ["O", 0.2175, 0.1096, 0.0206], ["O", 0.4911, 0.7351, 0.6725], ["Si", 0.8691, 0.0403, 0.3892], ["O", 0.2034, 0.3227, 0.016], ["O", 0.7722, 0.0324, 0.6821], ["O", 0.1114, 0.519, 0.3705], ["Si", 0.2403, 0.1582, 0.5494], ["O", 0.5194, 0.1273, 0.6749], ["O", 0.1761, 0.171, 0.43], ["Si", 0.2634, 0.3989, 0.9229], ["O", 0.0454, 0.6402, 0.235], ["O", 0.3681, 0.1285, 0.5194]]}, "run_times": ["r²SCAN and HSE06 on the channel's crystal in our DFT code (8 atoms): 26 s on 16 vCPUs (Intel Xeon).", "melt, quench and vibrations of the glass with PET-MAD, 6 runs (116 atoms): 1,017 to 2,958 s each on 4 vCPUs (AMD EPYC, Intel Xeon).", "r²SCAN relaxation of the glass in our DFT code, 6 runs (116 atoms): 87 to 425 s each on 16 vCPUs (AMD EPYC, Intel Xeon).", "levels of the glass in our DFT code, once with HSE06 and twice with dielectric-dependent PBE0, 6 runs (116 atoms): 215 to 599 s each on 16 vCPUs (AMD EPYC, Intel Xeon).", "melt and quench of the insulator on the channel with PET-MAD, 10 runs (220 atoms): 550 to 1,357 s each on 16 vCPUs (AMD EPYC, Intel Xeon).", "r²SCAN relaxation of the stack in our DFT code, 10 runs (220 atoms): 122 to 231 s each on 16 vCPUs (Intel Xeon)."]}